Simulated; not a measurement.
{"formula": "Ta2O5", "space_group": "Pmma", "property": "lattice thermal conductivity", "of": {"temperature_K": 300}, "method": {"name": "harmonic phonons by finite displacements in r²SCAN", "program": "Our DFT code for the forces and phonopy 4.13 for the interpolation, with our own scripts for the force constants and sums", "known_error": "In our tests of r²SCAN, 11 of 136 crystals with a measured structure had an imaginary mode, and in 7 crystals whose lowest mode was at 20i to 73i cm⁻¹, VASP's lay within 9 cm⁻¹ of it."}, "notes": ["Wavevectors q are in the reciprocal axes of the conventional cell.", "The values leave out spin–orbit coupling.", "The remaining notes are on the crystal's structure and ground state.", "The gap in r²SCAN is typically 20 to 30% too narrow, by our tests."], "caution": "Some of these results are doubtful; see the notes after them.", "structure": {"cell": {"a": 7.337, "b": 3.841, "c": 6.178}, "sites": [["Ta", "2a", 0, 0, 0], ["Ta", "2e", 0.25, 0, 0.4677], ["O", "2b", 0, 0.5, 0], ["O", "2e", 0.25, 0, 0.1238], ["O", "2f", 0.25, 0.5, 0.4335], ["O", "4i", 0.0644, 0, 0.6871]], "relaxed_in": "r²SCAN", "starting_structure": "a calculated one from the Materials Project"}, "values": {"conductivity_W_per_m_K": null}, "ground_state": {"method": "r²SCAN", "program": "our DFT code", "energy_above_hull_meV_per_atom": 43, "magnetic_order": "none"}, "notes_on_the_results": {"notes": ["No conductivity was calculated, since the Boltzmann equation needs every phonon to be real.", "There are imaginary modes at 7 of the 8 wavevectors that were calculated. The lowest calculated mode is 122i cm⁻¹ at q = (1/2, 0, 0). It has 87% of its kinetic energy on O and 13% on Ta. O moves furthest. So the crystal would distort at 0 K, unless zero-point motion prevents it. Heat can make such a structure stable, which harmonic phonons can't show.", "The remaining notes are on the crystal's structure and ground state.", "The crystal lies 43 meV per atom above another structure of this formula, one built by analogy with a form of Nb₂O₅, in space group C2/c.", "Another structure of this formula, one from the Materials Project in space group C2/m, lies 29 meV per atom below the crystal."]}, "run_times": {"this_property": ["Our DFT code, r²SCAN single point, 19 runs (14 atoms, 96 k-points): 18 to 33 s each on 4 vCPUs (AMD EPYC), summing to 8.9 min.", "Our DFT code, r²SCAN single point, 49 runs (28 atoms, 48 k-points): 11 to 33 s each on 16 vCPUs, summing to 13 min.", "Our DFT code, r²SCAN DFPT permittivity and Born charges with their ground state (14 atoms, 48 k-points, further k-points of its own for the field's response): 12 s on 16 vCPUs (AMD EPYC).", "phonopy, phonon spectrum and thermal properties from given force constants (14 atoms): 3 s on 4 vCPUs (AMD EPYC).", "phonopy, phonon density of states from given force constants (14 atoms): 3 s on 4 vCPUs (Intel Xeon).", "Together these used 4.2 vCPU-hours."]}}